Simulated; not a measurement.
{"series": "ZnO with 2n La on cation sites and n cation vacancies, in a cell of 48 formula units, stress-free", "what_changes": "the number n", "about": "These values are gathered from the members' own records, and the series may have further members that aren't given here. A pair of members is compared in the methods that have both. The methods disagree on it if two put it in opposite orders, each by more than any stated margin, and it's otherwise too close to tell if one is within that margin. Signs are counted likewise. A percentage is null where the mean size is within the margin. Agreement between methods doesn't show that they're right.", "quantities": [{"quantity": "the rock salt phase's energy over the wurtzite phase's, in meV per formula unit", "methods_and_checks": ["DFT, from structures that the learned potential PET-MAD proposed. Each semilocal functional has its own relaxations, and any other method is a single point on those of r²SCAN+rVV10. Rock salt's cations are always quasi-random. The nearest checks against measurements follow, for r²SCAN+rVV10. The dopant's share past which rock salt is lower than wurtzite, against where it first appears in films: 33% off on 4 values (mark 25%). This missed our marks. It's 49% against 35 to 40% in AlScN, 37% against 58% in ZnMgO, and 19% against 30% in AlCrN."], "members": [{"member": "n = 0 (Zn48O48)", "r²SCAN+rVV10": 151.7, "r²SCAN": 205.9, "PBEsol": 224.2, "LDA": 216.7, "HSE06": 263.4, "RPA@r²SCAN": 161.8}, {"member": "n = 1 (Zn45La2O48)", "r²SCAN+rVV10": 148.6, "r²SCAN": 197.0, "PBEsol": 204.5, "LDA": 198.5, "HSE06": 247.2}, {"member": "n = 2 (Zn42La4O48)", "r²SCAN+rVV10": 127.4, "r²SCAN": 169.9, "PBEsol": 174.3, "LDA": 168.7, "HSE06": 215.1}, {"member": "n = 3 (Zn39La6O48)", "note": "Its own record lists a doubt. In r²SCAN, the rock salt phase distorted past our own limit of 0.40 Å rms. In PBEsol, the rock salt phase distorted past our own limit of 0.40 Å rms. In LDA, the rock salt phase distorted past our own limit of 0.40 Å rms.", "r²SCAN+rVV10": 122.4, "HSE06": 209.8}], "agreement": {"margin": 2.0, "all methods": {"on_each_member's_sign": {"agree": 4, "disagree": 0}, "on_each_pair's_order": {"agree": 6, "disagree": 0}}, "HSE06 against r²SCAN+rVV10": {"on_each_member's_sign": {"agree": 4, "disagree": 0}, "on_each_pair's_order": {"agree": 6, "disagree": 0}, "mean_difference": 96.3, "mean_absolute_difference_as_percent_of_the_mean_size": 70.1, "mean_absolute_difference_in_changes_between_members_as_percent_of_their_mean_size": 76.8}, "r²SCAN against r²SCAN+rVV10": {"on_each_member's_sign": {"agree": 3, "disagree": 0}, "on_each_pair's_order": {"agree": 3, "disagree": 0}, "mean_difference": 48.4, "mean_absolute_difference_as_percent_of_the_mean_size": 33.9, "mean_absolute_difference_in_changes_between_members_as_percent_of_their_mean_size": 48.1}, "PBEsol against r²SCAN+rVV10": {"on_each_member's_sign": {"agree": 3, "disagree": 0}, "on_each_pair's_order": {"agree": 3, "disagree": 0}, "mean_difference": 58.4, "mean_absolute_difference_as_percent_of_the_mean_size": 41.0, "mean_absolute_difference_in_changes_between_members_as_percent_of_their_mean_size": 105.3}, "LDA against r²SCAN+rVV10": {"on_each_member's_sign": {"agree": 3, "disagree": 0}, "on_each_pair's_order": {"agree": 3, "disagree": 0}, "mean_difference": 52.1, "mean_absolute_difference_as_percent_of_the_mean_size": 36.5, "mean_absolute_difference_in_changes_between_members_as_percent_of_their_mean_size": 97.5}}}, {"quantity": "the wurtzite phase's gap, in eV", "methods_and_checks": ["DFT, from structures that the learned potential PET-MAD proposed. Each semilocal functional has its own relaxations, and any other method is a single point on those of r²SCAN+rVV10. The gap counts a defect's level. The nearest checks against measurements follow. The HSE06 gap, against AlScN, AlBN, AlYN and ZnMgO films: 12% off on 13 values (mark 10%); the changes are 39% off; 7 of 8 go the right way. This missed our marks."], "members": [{"member": "n = 0 (Zn48O48)", "r²SCAN+rVV10": 1.21, "r²SCAN": 1.26, "PBEsol": 0.72, "LDA": 0.81, "HSE06": 2.57, "G₀W₀@r²SCAN": 3.09}, {"member": "n = 1 (Zn45La2O48)", "r²SCAN+rVV10": 1.42, "r²SCAN": 1.46, "PBEsol": 0.93, "LDA": 1.02, "HSE06": 2.74}, {"member": "n = 2 (Zn42La4O48)", "r²SCAN+rVV10": 1.6, "r²SCAN": 1.63, "PBEsol": 1.12, "LDA": 1.21, "HSE06": 2.88}, {"member": "n = 3 (Zn39La6O48)", "r²SCAN+rVV10": 1.7, "r²SCAN": 1.67, "PBEsol": 1.17, "LDA": 1.29, "HSE06": 2.94}], "agreement": {"margin": 0.03, "all methods": {"on_each_member's_sign": {"agree": 4, "disagree": 0}, "on_each_pair's_order": {"agree": 6, "disagree": 0}}, "r²SCAN against r²SCAN+rVV10": {"on_each_member's_sign": {"agree": 4, "disagree": 0}, "on_each_pair's_order": {"agree": 6, "disagree": 0}, "mean_difference": 0.0225, "mean_absolute_difference_as_percent_of_the_mean_size": 2.5, "mean_absolute_difference_in_changes_between_members_as_percent_of_their_mean_size": 15.2}, "PBEsol against r²SCAN+rVV10": {"on_each_member's_sign": {"agree": 4, "disagree": 0}, "on_each_pair's_order": {"agree": 6, "disagree": 0}, "mean_difference": -0.497, "mean_absolute_difference_as_percent_of_the_mean_size": 33.6, "mean_absolute_difference_in_changes_between_members_as_percent_of_their_mean_size": 9.1}, "LDA against r²SCAN+rVV10": {"on_each_member's_sign": {"agree": 4, "disagree": 0}, "on_each_pair's_order": {"agree": 6, "disagree": 0}, "mean_difference": -0.4, "mean_absolute_difference_as_percent_of_the_mean_size": 27.0, "mean_absolute_difference_in_changes_between_members_as_percent_of_their_mean_size": 3.6}, "HSE06 against r²SCAN+rVV10": {"on_each_member's_sign": {"agree": 4, "disagree": 0}, "on_each_pair's_order": {"agree": 6, "disagree": 0}, "mean_difference": 1.3, "mean_absolute_difference_as_percent_of_the_mean_size": 87.7, "mean_absolute_difference_in_changes_between_members_as_percent_of_their_mean_size": 24.2}}}, {"quantity": "the barrier to uniform reversal by the layered hexagonal structure, in meV per formula unit", "methods_and_checks": ["DFT, from structures that the learned potential PET-MAD proposed. Each semilocal functional has its own relaxations, and any other method is a single point on those of r²SCAN+rVV10. A barrier is its top over the starting state, so it leaves out the larger climb from any lower structure on the way. Barriers have no measured values. The nearest checks against measurements follow, for r²SCAN+rVV10. The steepest slope of a uniform reversal's energy against its polarisation, in stress-free cells, against alloy films' coercive fields: 4.0 times as large on 9 values (mark 50%). This missed our marks. In clamped AlScN it's 6 times. Films switch by nuclei and moving walls. That slope's relative changes, against those of coercive fields: the changes are 39% off; 12 of 14 go the right way. This met our marks."], "members": [{"member": "n = 0 (Zn48O48)", "r²SCAN+rVV10": 107.6, "r²SCAN": 118.8, "PBEsol": 121.7, "LDA": 124.4, "HSE06": 131.2, "RPA@r²SCAN": 106.7}, {"member": "n = 1 (Zn45La2O48)", "r²SCAN+rVV10": 116.4, "r²SCAN": 126.6, "PBEsol": 126.3, "LDA": 129.4, "HSE06": 138.2}, {"member": "n = 2 (Zn42La4O48)", "r²SCAN+rVV10": 120.7, "r²SCAN": 126.7, "PBEsol": 123.2, "LDA": 130.0, "HSE06": 131.9}, {"member": "n = 3 (Zn39La6O48)", "r²SCAN+rVV10": 139.8, "r²SCAN": 148.3, "PBEsol": 142.8, "LDA": 145.9, "HSE06": 159.5}], "agreement": {"margin": 2.0, "all methods": {"on_each_member's_sign": {"agree": 4, "disagree": 0}, "on_each_pair's_order": {"agree": 4, "disagree": 1, "too_close_to_tell": 1}}, "r²SCAN against r²SCAN+rVV10": {"on_each_member's_sign": {"agree": 4, "disagree": 0}, "on_each_pair's_order": {"agree": 5, "disagree": 0, "too_close_to_tell": 1}, "mean_difference": 8.97, "mean_absolute_difference_as_percent_of_the_mean_size": 7.4, "mean_absolute_difference_in_changes_between_members_as_percent_of_their_mean_size": 17.1}, "PBEsol against r²SCAN+rVV10": {"on_each_member's_sign": {"agree": 4, "disagree": 0}, "on_each_pair's_order": {"agree": 4, "disagree": 1, "too_close_to_tell": 1}, "mean_difference": 7.38, "mean_absolute_difference_as_percent_of_the_mean_size": 6.1, "mean_absolute_difference_in_changes_between_members_as_percent_of_their_mean_size": 41.3}, "LDA against r²SCAN+rVV10": {"on_each_member's_sign": {"agree": 4, "disagree": 0}, "on_each_pair's_order": {"agree": 5, "disagree": 0, "too_close_to_tell": 1}, "mean_difference": 11.3, "mean_absolute_difference_as_percent_of_the_mean_size": 9.3, "mean_absolute_difference_in_changes_between_members_as_percent_of_their_mean_size": 35.5}, "HSE06 against r²SCAN+rVV10": {"on_each_member's_sign": {"agree": 4, "disagree": 0}, "on_each_pair's_order": {"agree": 4, "disagree": 1, "too_close_to_tell": 1}, "mean_difference": 19.1, "mean_absolute_difference_as_percent_of_the_mean_size": 15.7, "mean_absolute_difference_in_changes_between_members_as_percent_of_their_mean_size": 38.9}}}, {"quantity": "the barrier on the lowest free path found, in meV per formula unit", "methods_and_checks": ["DFT, from structures that the learned potential PET-MAD proposed. Each semilocal functional has its own relaxations, and any other method is a single point on those of r²SCAN+rVV10. A barrier is its top over the starting state, so it leaves out the larger climb from any lower structure on the way. On a free path the rows of atoms needn't reverse in step, so its barrier depends on the cell's size. The main method is r²SCAN+rVV10. The other methods have only the saddle that is highest in the main one. Barriers have no measured values. The nearest checks against measurements follow, for r²SCAN+rVV10. The steepest slope of a uniform reversal's energy against its polarisation, in stress-free cells, against alloy films' coercive fields: 4.0 times as large on 9 values (mark 50%). This missed our marks. In clamped AlScN it's 6 times. Films switch by nuclei and moving walls. That slope's relative changes, against those of coercive fields: the changes are 39% off; 12 of 14 go the right way. This met our marks."], "members": [{"member": "n = 0 (Zn48O48)", "r²SCAN+rVV10": 66.9, "r²SCAN": 61.9, "PBEsol": 59.8, "LDA": 67.2, "HSE06": 55.7}, {"member": "n = 1 (Zn45La2O48)", "r²SCAN+rVV10": 54.2, "r²SCAN": 49.1, "PBEsol": 47.7, "LDA": 54.1, "HSE06": 42.8}, {"member": "n = 2 (Zn42La4O48)", "r²SCAN+rVV10": 60.3, "r²SCAN": 55.2, "PBEsol": 54.1, "LDA": 61.1, "HSE06": 51.2}, {"member": "n = 3 (Zn39La6O48)", "note": "Its own record lists a doubt. In r²SCAN, PBEsol and LDA no saddle was found near the free path's top, so it has no value there.", "r²SCAN+rVV10": 51.4, "HSE06": 50.9}], "agreement": {"margin": 2.0, "all methods": {"on_each_member's_sign": {"agree": 4, "disagree": 0}, "on_each_pair's_order": {"agree": 4, "disagree": 1, "too_close_to_tell": 1}}, "HSE06 against r²SCAN+rVV10": {"on_each_member's_sign": {"agree": 4, "disagree": 0}, "on_each_pair's_order": {"agree": 4, "disagree": 1, "too_close_to_tell": 1}, "mean_difference": -8.05, "mean_absolute_difference_as_percent_of_the_mean_size": 13.8, "mean_absolute_difference_in_changes_between_members_as_percent_of_their_mean_size": 66.2}, "r²SCAN against r²SCAN+rVV10": {"on_each_member's_sign": {"agree": 3, "disagree": 0}, "on_each_pair's_order": {"agree": 3, "disagree": 0}, "mean_difference": -5.07, "mean_absolute_difference_as_percent_of_the_mean_size": 8.4, "mean_absolute_difference_in_changes_between_members_as_percent_of_their_mean_size": 0.8}, "PBEsol against r²SCAN+rVV10": {"on_each_member's_sign": {"agree": 3, "disagree": 0}, "on_each_pair's_order": {"agree": 3, "disagree": 0}, "mean_difference": -6.6, "mean_absolute_difference_as_percent_of_the_mean_size": 10.9, "mean_absolute_difference_in_changes_between_members_as_percent_of_their_mean_size": 7.1}, "LDA against r²SCAN+rVV10": {"on_each_member's_sign": {"agree": 3, "disagree": 0}, "on_each_pair's_order": {"agree": 3, "disagree": 0}, "mean_difference": 0.333, "mean_absolute_difference_as_percent_of_the_mean_size": 0.7, "mean_absolute_difference_in_changes_between_members_as_percent_of_their_mean_size": 7.1}}}, {"quantity": "the polarisation that reverses by the layered hexagonal structure, in μC/cm²", "methods_and_checks": ["DFT, from structures that the learned potential PET-MAD proposed. Each semilocal functional has its own relaxations, and any other method is a single point on those of r²SCAN+rVV10. The nearest checks against measurements follow, for r²SCAN+rVV10. The polarisation, against the remanent one of AlScN, AlBN, AlYN, AlGdN, GaScN and ZnMgO films: 7% off on 15 values (mark 10%); the changes are 37% off; 6 of 6 go the right way. This met our marks."], "members": [{"member": "n = 0 (Zn48O48)", "r²SCAN+rVV10": 85.4, "r²SCAN": 84.9, "PBEsol": 85.6, "LDA": 88.3}, {"member": "n = 1 (Zn45La2O48)", "r²SCAN+rVV10": 84.9, "r²SCAN": 84.4, "PBEsol": 85.3, "LDA": 87.7}, {"member": "n = 2 (Zn42La4O48)", "r²SCAN+rVV10": 87.5, "r²SCAN": 87.0, "PBEsol": 88.1, "LDA": 90.3}, {"member": "n = 3 (Zn39La6O48)", "r²SCAN+rVV10": 83.7, "r²SCAN": 82.5, "PBEsol": 83.3, "LDA": 86.0}], "agreement": {"margin": 0.3, "all methods": {"on_each_member's_sign": {"agree": 4, "disagree": 0}, "on_each_pair's_order": {"agree": 5, "disagree": 0, "too_close_to_tell": 1}}, "r²SCAN against r²SCAN+rVV10": {"on_each_member's_sign": {"agree": 4, "disagree": 0}, "on_each_pair's_order": {"agree": 6, "disagree": 0}, "mean_difference": -0.675, "mean_absolute_difference_as_percent_of_the_mean_size": 0.8, "mean_absolute_difference_in_changes_between_members_as_percent_of_their_mean_size": 17.6}, "PBEsol against r²SCAN+rVV10": {"on_each_member's_sign": {"agree": 4, "disagree": 0}, "on_each_pair's_order": {"agree": 5, "disagree": 0, "too_close_to_tell": 1}, "mean_difference": 0.2, "mean_absolute_difference_as_percent_of_the_mean_size": 0.5, "mean_absolute_difference_in_changes_between_members_as_percent_of_their_mean_size": 26.9}, "LDA against r²SCAN+rVV10": {"on_each_member's_sign": {"agree": 4, "disagree": 0}, "on_each_pair's_order": {"agree": 6, "disagree": 0}, "mean_difference": 2.7, "mean_absolute_difference_as_percent_of_the_mean_size": 3.2, "mean_absolute_difference_in_changes_between_members_as_percent_of_their_mean_size": 15.1}}}]}